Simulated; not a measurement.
{"formula": "Hf3NbRh2", "space_group": "P4/mmm", "property": "optical response and colour of a metal", "method": {"name": "r²SCAN", "program": "dft", "known_error": "In our tests on 21 metals, its reflectance near 633 nm missed the measured one by 4 percentage points in the median, but by 19 to 28 in copper, TiN and AuAl₂, and in an earlier test by 38 in VN."}, "notes": ["The spectrum is that of independent particles, without local fields or spin–orbit coupling. The free electrons' damping isn't calculated, but taken as 0.1 eV. The transitions between bands are smeared by 0.1 eV, and their lifetimes, which would smooth peaks and dips, are left out.", "A reflectance is a flat surface's at normal incidence, and the colour is that of its mirror reflection in daylight. They and ε are means over polarisations. The film is free-standing and has that mean ε, and the sunlight is AM1.5G. The sphere is far smaller than the wavelength, and a value for a range is a mean over photon energy.", "The lowest plasmon is taken as the first energy at which ε₁ rises through zero with an ε₂ under 2, or under 5 if that zero is sharp. The strongest peak of energy loss can lie far higher. Over 8 eV ε₁ often grazes zero, so the plasmon can be many eV wide, and another zero could have counted. Its energy hasn't been tested against measurement."], "values": {"unscreened_plasma_energy_of_free_electrons_eV": 4.68, "least_unscreened_plasma_energy_over_polarisations_eV": 2.52, "polarisation_of_plasmon_and_onset": "across c", "lowest_plasmon_eV": 12.9, "interband_onset_eV": null, "reflectance_percent": {"450 nm": 44, "550 nm": 53, "633 nm": 62, "650 nm": 64}, "permittivity_at_633_nm": {"ε1": -7.4, "ε2": 17}, "interband_ε2": {"0.5 eV": 74, "0.75 eV": 56, "1 eV": 48, "1.25 eV": 37, "1.5 eV": 30, "2 eV": 16, "3 eV": 12, "5 eV": 13}, "plasmonic_quality_−ε1/ε2_at_633_nm": 0.44, "colour_CIELAB": {"L*": 79, "a*": 3, "b*": 11, "C*": 11}, "sunlight_absorbed_by_an_opaque_piece_percent": 37, "daylight_through_a_10_nm_film_percent": 30, "width_of_hyperbolic_range_eV": 0.0, "absorption_of_a_small_sphere_in_water_um2_per_um3": {"400 to 700 nm": 18, "700 to 1350 nm": 3.8}, "mean_interband_ε2_from_800_to_2500_nm": 47}, "structure": {"cell": {"a": 3.288, "c": 10.007}, "sites": [["Hf", "1a", 0, 0, 0], ["Hf", "2g", 0, 0, 0.3221], ["Nb", "1d", 0.5, 0.5, 0.5], ["Rh", "2h", 0.5, 0.5, 0.154]], "relaxed_in": "r²SCAN", "starting_structure": "a calculated one from the Alexandria database"}, "ground_state": {"method": "r²SCAN", "program": "dft", "energy_above_hull_meV_per_atom": 26, "magnetic_order": "none"}, "notes_on_the_results": {"notes": ["The free electrons' plasma energy is 4.68 eV (5.4 across c and 2.5 along c). The plasmon is given for light polarised across c, where the crystal conducts best. That polarisation's ε₁ first rises through zero at 2.73 eV, but with an ε₂ of 9.9 that is too damped to count as a plasmon. The lowest zero that is sharp, or has little loss, is the plasmon at 12.90 eV.", "Up to 8 eV, the mean ε₂ of the transitions between bands has a local peak of 15 at 4.6 eV. For light polarised across c, the ε₂ of the transitions between bands is already over 1 at 0.3 eV, the lowest energy that is looked at, so no onset is given. A clear window, in which it stays under 1 just above the plasmon, is looked for only where the plasmon lies under 5 eV.", "At 633 nm, depending on the polarisation, it reflects 65% across c and 57% along c, a contrast of 8 points.", "The absorption of a small sphere of it in water has no strong, clear peak between 0.5 and 5 eV, but rises to 40 μm² per μm³ by 5 eV. The sphere's plasmon needs ε₁ near −3.5 and a small ε₂.", "From 0.53 eV to 1.47 eV, ε₁ is negative for one polarisation and positive for another, and that is the widest of several such stretches. But to count as hyperbolic it has to be larger in size than ε₂ in both, and no such range is 0.05 eV wide. Within that stretch it comes nearest at 0.76 eV, where ε is −37 + 63i across c and 11 + 55i along c."]}, "run_times": {"this_property": ["r²SCAN single point with independent-particle optics (6 atoms, 588 k-points, 147-point k-mesh for the optics, 128 bands, k·p interpolation between the k-points): 66 s on 4 vCPUs (AMD EPYC)."]}}